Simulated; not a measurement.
{"formula": "Mg2Pt", "space_group": "I4/mcm", "property": "electric field gradients and quadrupole couplings", "method": {"name": "r²SCAN", "program": "dft", "known_error": "In our tests on 74 crystals, 83 quadrupole couplings of various elements lay typically 10% from the measured ones, and within 25% four times in five, though small ones can be far off."}, "notes": ["The gradients are for atoms at rest. Vzz is the tensor's principal value of largest size. A coupling is the size of eQVzz/h, for the isotope's tabulated quadrupole moment Q (Stone, IAEA, INDC(NDS)-0833, 2021).", "Spin–orbit coupling is left out, which can move the gradients at and beside Pt. In our tests it moved some heavy elements' by next to nothing, and Bi's in Bi₂Se₃ by over half."], "caution": "Some of these results are doubtful; see the notes after them.", "values": {"sites": {"Mg": {"Vzz_1e21_V_per_m2": -2.47, "asymmetry": 0.9, "Vzz_axis": "at right angles to c", "isotope": "25Mg", "quadrupole_coupling_size_MHz": 11.9, "highest_NQR_line_MHz": 3.2}, "Pt": {"Vzz_1e21_V_per_m2": null}}}, "structure": {"cell": {"a": 6.306, "c": 5.647}, "sites": [["Mg", "8h", 0.1825, 0.6825, 0], ["Pt", "4a", 0, 0, 0.25]], "relaxed_in": "r²SCAN", "starting_structure": "a calculated one from the Materials Project"}, "ground_state": {"method": "r²SCAN", "program": "dft", "energy_above_hull_meV_per_atom": 0, "magnetic_order": "none"}, "notes_on_the_results": {"notes": ["In 10²¹ V/m², Vzz comes out as −36.7 (asymmetry 0.00) at Pt. That isn't given as a value, since it's what is left of large parts that cancel, on which our codes have disagreed.", "Where the asymmetry is near 1, Vzz's sign and axis say little."]}, "run_times": {"this_property": ["r²SCAN single point with electric field gradients (6 atoms, 16×16×16 k-mesh): 12 s on 16 vCPUs (Intel Xeon).", "r²SCAN single point with electric field gradients (6 atoms, 12×12×12 k-mesh): 7 s on 4 vCPUs (AMD EPYC).", "Together these used 3.7 vCPU-minutes."]}}